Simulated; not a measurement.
{"formula": "LuTaO4", "space_group": "P2/c", "property": "point defect", "of": {"defect": "Ta on Lu's site"}, "method": {"name": "r²SCAN supercell at one k-point, searched from several starting structures in PBEsol, relaxed in VASP, given its energies by single points in our DFT code, corrected for its size, and set against HSE06's band edges", "program": "VASP 6.6.1 for the supercells' structures, with our DFT code for their energies, our DFT code for the band edges and the permittivity, and pydefect 0.10.1 for the correction", "known_error": "This sort of defect wasn't checked systematically, but donors' levels deeper than 0.1 eV were 0.4 eV from measured ones on average, and anion vacancies' 0.6 eV; formation energies were 0.5 eV off for Schottky and Frenkel pairs, nearly all in halides, and a like calculation of neutral oxygen vacancies was 0.8 eV off. All those tests but the oxygen vacancies' had VASP's energies for the supercells, and not our DFT code's. The cells weren't relaxed again in our DFT code, which would usually change the energies only slightly. A capture's relaxation and emission peak are more sensitive to that."}, "notes": ["Charges from +2 to −4 were calculated, in a supercell of 96 atoms whose images lie 10.9 Å apart. There, at one mean-value k-point, away from Γ, VASP relaxed 30 defect structures with PBEsol, and then, with r²SCAN, the best at each charge that the defect held. A relaxation stops, often at its first step in the second functional, once it is predicted to gain under 4 meV more in the first or 8 meV in the second, and that gain is counted. One that runs out of steps may have up to 50 meV left. The size correction (after Kumagai and Oba) uses a static permittivity of 14 to 26 by axis.", "The remaining notes are on the crystal's structure and ground state.", "In a wide-gap oxide of Ti, V, Nb, Ta, Mo or W, the gap in r²SCAN is typically 0 to 15% below the measured edge of absorption, by our tests.", "With spin–orbit coupling a gap in r²SCAN is usually too narrow, so it needn't be nearer the real one than the gap without."], "caution": "Some of these results are doubtful; see the notes after them.", "structure": {"cell": {"a": 5.054, "b": 5.426, "c": 5.232, "beta": 96.04}, "sites": [["Lu", "2e", 0, 0.231, 0.25], ["Ta", "2f", 0.5, 0.6968, 0.25], ["O", "4g", 0.2476, 0.0832, 0.595], ["O", "4g", 0.2669, 0.4328, -0.001]], "relaxed_in": "r²SCAN", "starting_structure": "a calculated one from the Materials Project"}, "values": {"host_band_gap_eV": 5.75, "stable_charges": [2, 1, 0, -1, -2, -3], "transition_levels": [{"charges": "+2/+1", "above_valence_band_eV": 4.12, "below_conduction_band_eV": 1.63}, {"charges": "+1/0", "above_valence_band_eV": 4.84, "below_conduction_band_eV": 0.91}, {"charges": "0/-1", "above_valence_band_eV": 4.94, "below_conduction_band_eV": 0.82}, {"charges": "-1/-2", "above_valence_band_eV": 5.15, "below_conduction_band_eV": 0.6}, {"charges": "-2/-3", "above_valence_band_eV": 5.57, "below_conduction_band_eV": 0.19}], "formation_energy_with_fermi_level_at_valence_band_top_eV": {"+2": -7.12, "+1": -3.01, "0": 1.84, "-1": 6.77, "-2": 11.93, "-3": 17.5, "-4": 23.51}, "formation_energy_with_fermi_level_in_mid_gap_eV": -1.37, "growth_for_these_energies": {"favours_the_defect": "most", "chemical_potentials_from_elements_at_0_K_eV": {"Ta": -0.11, "Lu": -3.91}, "in_equilibrium_with": ["solid Ta₄O₅ (structure by analogy)", "solid Ta₂O₅ (structure by analogy)"]}, "opposite_growth": {"chemical_potentials_from_elements_at_0_K_eV": {"Ta": -8.75, "Lu": -8.0}, "in_equilibrium_with": ["O₂ gas at 1000 K and 1 bar", "solid Lu₂O₃ from the Materials Project"], "adds_to_formation_energy_eV": 4.55}, "unpaired_electrons": {"+2": 0, "+1": 1, "0": 2, "-1": 1, "-2": 0, "-3": 1}, "capture_of_a_carrier": {"charge_before": 1, "captures": "hole", "zero_phonon_line_eV": 4.12, "relaxation_energy_eV": 0.83, "mean_phonon_energy_meV": 76, "huang_rhys_factor": 10.9, "classical_barrier_to_nonradiative_capture_eV": 3.28, "emission_peak_if_radiative_eV": 3.29, "emission_width_at_300_K_eV": 0.62}}, "ground_state": {"method": "r²SCAN", "program": "our DFT code", "energy_above_hull_meV_per_atom": 0, "magnetic_order": "none"}, "notes_on_the_results": {"notes": ["Aligned by the mean electrostatic potential, HSE06's valence-band top lies 0.74 eV below r²SCAN's, and its conduction-band bottom 0.40 eV above r²SCAN's, whose gap is 4.61 eV with the supercell's settings. These values leave out spin–orbit coupling, which narrows the ground state's gap by 0.10 eV. Unless it is said below, a deep level stays put while those edges move, so its depth changes by that edge's shift.", "The formation energies and levels are from single points in our DFT code with r²SCAN, at the same k-point, on the structures that VASP relaxed: the perfect cell's and the defect's at charges of +2, +1, 0, −1, −2, −3 and −4. The elements' energies are our DFT code's too, as the chemical potentials are. The structures, the spins, the orbitals that decide which states count and the relaxation that follows a capture are VASP's. So are r²SCAN's own gap and band edges above, and the energy by which the perfect crystal traps a carrier, which therefore compares only roughly with the energies here.", "At a charge of +2, it has 8 O at 2.02 to 2.50 Å, where Lu had 8 O at 2.23 to 2.54 Å. At a charge of +1, with one unpaired electron and 84% of the atoms' spin on one Ta, it has 8 O at 2.10 to 2.45 Å, where Lu had 8 O at 2.23 to 2.54 Å. At a charge of 0, with two unpaired electrons and 70% of the atoms' spin on one Ta, it has 7 O at 2.10 to 2.39 Å, where Lu had 8 O at 2.23 to 2.54 Å (of which 1 O is now 3.07 Å away). At a charge of −1, with one unpaired electron and 77% of the atoms' spin on one Ta, it has 6 O at 1.99 to 2.24 Å, where Lu had 8 O at 2.23 to 2.54 Å (of which 2 O are now 2.95 to 3.54 Å away), and one O atom has moved 1.1 Å away from the defect's site. At a charge of −2, it has 6 O at 1.97 to 2.36 Å, where Lu had 8 O at 2.23 to 2.54 Å (of which 2 O are now 2.93 to 3.55 Å away), and lies 0.3 Å off the site, and one O atom has moved 1.2 Å away from the defect's site.", "At a charge of −4 it or the atoms near it can rearrange, but the best such structure that was found misses being stable by 0.26 eV where it comes nearest: it has 5 O at 2.03 to 2.23 Å, where Lu had 8 O at 2.23 to 2.54 Å (of which 3 O are now 2.90 to 3.37 Å away), and lies 0.8 Å off the site.", "At a charge of +1 the defect can capture a hole from the valence-band top, which frees 4.12 eV. The atoms then move, by 2.2 amu^½ Å in mass-weighted distance, and give 0.83 eV to phonons, so the emission peaks at 3.29 eV. Of that relaxation, 0.31 eV is the correction for the cell's size, mostly for the ions' polarisation beyond it. The motion and its forces are only those within the cell. By the forces that set off that motion, the phonons' mean energy is 76 meV, and so the Huang–Rhys factor is 11. That makes the band 0.59 eV wide at half its height in the cold, and 0.62 eV at 300 K. The two states' parabolas cross 3.3 eV up, which is the classical barrier to capture without light. Any error in HSE06's gap passes into these energies. Stiff modes rule the phonons' mean energy, so the Huang–Rhys factor is a lower bound. The hole is taken from its band's edge, though by this method it first traps itself in this crystal, by 0.47 eV, which would lower the zero-phonon line by as much. In our tests in GaN, this method's emission peaks were 0.15 to 0.9 eV too low.", "Where Ta has a partly filled d or f shell, its levels are less sure, since r²SCAN misplaces such a shell. That near the conduction-band bottom, and at so high a charge, (−2/−3) may not lie in the gap at all, given the error of the correction for the cell's size.", "O₂ is taken as no richer than at 1000 K and 1 bar, and all else is at 0 K. With the Fermi level less than 3.56 eV above the valence-band top its energy is below zero, so it would form until it had pushed the Fermi level back.", "The level (−2/−3) lies inside r²SCAN's own conduction band, and would leave the gap if it moved with that edge to HSE06's. By this method, the last electron at a charge of −2 and −3 is bound hardly more deeply, if at all, than one that traps itself in the perfect crystal, which gains 0.53 eV with its self-interaction avoided. So it may belong or pass to the host, and those charges may not be stable. The charges 0 and −1 are stable by 0.11 eV at most, which is within this method's error, so they may not all be stable. Its structure at a charge of −3 isn't described here, and may differ by bonds that are broken or made. Each charge's spin was chosen in PBEsol, at a k-point that splits degenerate levels, so a higher one may be the true one. Places off the site weren't searched at a charge of +2, and so small an ion may lie lower at one. Only the nearest neighbours are listed, so longer bonds may be left out. In such a compound of Ta, HSE06's gap may be too wide as well as too narrow, and the levels' depths err with it. The edges' error also passes into the formation energies of charged states, and of those with a shallow or localised carrier."]}, "run_times": {"this_property": ["Our DFT code, r²SCAN single point, 9 runs: from 11 s (12 atoms, 72 k-points) to 2.6 min (96 atoms, 1 k-point, spin-polarised) on 4 vCPUs (Intel Xeon), summing to 12 min.", "Our DFT code, HSE06 single point with band energies (12 atoms, 40 k-points, bands at 5 k-points): 46 s on 16 vCPUs (AMD EPYC).", "Our DFT code, r²SCAN single point with band energies (12 atoms, 126 k-points, bands at 4 k-points): 14 s on 4 vCPUs (Intel Xeon Platinum 8259CL).", "Our DFT code, r²SCAN DFPT Γ-point phonons, permittivity and Born charges with their ground state (12 atoms, 72 k-points, further k-points of its own for the field's response): 4 s on one H100 GPU.", "pydefect, finite-size charge corrections, 31 runs: 2 to 3 s each on 4 vCPUs, summing to 66 s.", "Its runs, timed or not, include those on the perfect crystal, and any on an element, but not those behind its hull of competing phases."]}}